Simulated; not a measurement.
{"formula": "YSF", "space_group": "P4/nmm", "property": "point defect", "of": {"defect": "S vacancy"}, "method": {"name": "DD-RSH-CAM supercell at one k-point, with the atoms held where r²SCAN left them after a search in PBEsol, and corrected for its size", "program": "VASP 6.6.1, with our DFT code for the band gap and the permittivities, our DFT code for the step to the valence-band top, and pydefect 0.10.1 for the correction", "known_error": "Seven anion vacancies' levels were 0.2 eV from measured ones on average. Any check of this hybrid's levels against measurement, here or in the notes, used r²SCAN's step from the supercell's highest filled level to the valence-band top. None was repeated with the hybrid's own step, which is used here. That step is calculated in our DFT code, and is taken to be the same in VASP."}, "notes": ["Charges from +2 to 0 were calculated, in a supercell of 48 atoms whose images lie 10.2 Å apart. There, at one mean-value k-point, away from Γ, VASP relaxed six defect structures with PBEsol, and then, with r²SCAN, the best at each charge that the defect held. A relaxation stops, often at its first step in the second functional, once it is predicted to gain under 4 meV more in the first or 8 meV in the second, and that gain is counted. One that runs out of steps may have up to 50 meV left. The size correction (after Kumagai and Oba) uses a static permittivity of 14.4 to 16.1 by axis.", "In our tests on seven alkali halides, DD-RSH-CAM's gap was within 0.45 eV of the measured one in five, and 0.8 and 1.3 eV too wide in the two fluorides. So this gap may be too wide, and levels may lie nearer one edge or both than is given.", "The remaining notes are on the crystal's structure and ground state.", "The gap in r²SCAN is typically 20 to 30% too narrow, by our tests."], "caution": "Some of these results are doubtful; see the notes after them.", "values": {"host_band_gap_eV": 2.77, "stable_charges": [2, 1, 0], "further_charges_may_be_stable": true, "transition_levels": [{"charges": "+2/+1", "above_valence_band_eV": 2.48, "below_conduction_band_eV": 0.29}, {"charges": "+1/0", "above_valence_band_eV": null, "below_conduction_band_eV": null}]}, "structure": {"origin_choice": 2, "cell": {"a": 3.777, "c": 6.822}, "sites": [["Y", "2c", 0.25, 0.25, 0.227], ["S", "2c", 0.25, 0.25, 0.6457], ["F", "2a", 0.75, 0.25, 0]], "relaxed_in": "r²SCAN", "starting_structure": "a calculated one from the Materials Project"}, "ground_state": {"method": "r²SCAN", "program": "our DFT code", "energy_above_hull_meV_per_atom": 0, "magnetic_order": "none"}, "notes_on_the_results": {"notes": ["VASP then ran DD-RSH-CAM on three of the defect's structures and on the perfect cell, with the atoms held. Those are the states that were stable in r²SCAN or might become so, and the hybrid hasn't tested any other charge. The valence-band top is the perfect cell's highest level, moved by DD-RSH-CAM's own step from its k-point to the true top, and the gap of 2.8 eV is DD-RSH-CAM's by our DFT code. The step from the perfect cell's highest filled level to the valence-band top is 0.24 eV, by two DD-RSH-CAM runs in our DFT code on r²SCAN's structures: the perfect supercell at its one k-point, and the crystal's own cell on a k-mesh. Having only one k-point shifts that level, usually downwards through the exact exchange, and counting the step from it cancels that error. DD-RSH-CAM's share of exact exchange falls from 100% at short range to 19% at long range, which is the inverse of the crystal's electronic permittivity, and is half way between at 0.3 Å.", "As the Fermi level rises through the gap, the defect's charge goes from +2 to +1, then 0. (+2/+1) lies 2.48 eV above the valence-band top and 0.29 eV below the conduction-band bottom. (+1/0) isn't settled: at a charge of 0, a further electron may well be held like the one before it, but this method can't show by how much. It isn't known whether the defect can turn negative.", "Counting from the valence-band top, the study from r²SCAN's energies, in HSE06's gap of 2.3 eV, has (+2/+1) at 2.06 eV; (+1/0) not settled. That puts (+2/+1) 0.22 eV below HSE06's conduction-band bottom.", "At a charge of +2, its 5 nearest Y (at first 2.81 to 2.86 Å away) move about 0.15 Å outwards, its 4 nearest F (at first 3.07 Å away) move about 0.2 Å inwards, and its 4 nearest S (at first 3.33 Å away) move about 0.15 Å inwards. At a charge of +1, with one unpaired electron and 81% of the atoms' spin on five Y, its 5 nearest Y (at first 2.81 to 2.86 Å away) move about 0.05 Å outwards, its 4 nearest F (at first 3.07 Å away) move about 0.1 Å inwards, and its 4 nearest S (at first 3.33 Å away) move about 0.1 Å inwards.", "These further numbers aren't settled. By DD-RSH-CAM's own states, at +2, +1 and 0, (+1/0) lies 0.24 eV inside the conduction band.", "The remaining notes are on the crystal's structure and ground state.", "Only estimates put some other structures of this formula higher, so one may still be lower. They rest partly on a stored DFT result in our DFT code's r²SCAN, and partly on a structure that a learned potential relaxed, and DFT didn't."]}, "run_times": {"this_property": ["Our DFT code, r²SCAN DFPT permittivity and Born charges with their ground state (6 atoms, 150 k-points, further k-points of its own for the field's response): 16 s on 4 vCPUs (AMD EPYC).", "Our DFT code, RPA@r²SCAN dielectric matrix at one q-point with its ground state (6 atoms, 4 k-points, 873 empty bands, 150 eV screening cutoff): 11 s on 4 vCPUs (AMD EPYC).", "Our DFT code, DD-RSH-CAM single point (6 atoms, 108 k-points): 12 s on 16 vCPUs (AMD EPYC).", "Our DFT code, r²SCAN single point (6 atoms, 100 k-points): 4 s on 4 vCPUs (AMD EPYC).", "Our DFT code, HSE06 single point (6 atoms, 108 k-points): 10 s on 16 vCPUs (AMD EPYC).", "Our DFT code, r²SCAN single point with band energies (6 atoms, 216 k-points, bands at 4 k-points): 6 s on 4 vCPUs (AMD EPYC).", "Our DFT code, r²SCAN DFPT Γ-point phonons, permittivity and Born charges with their ground state (6 atoms, 150 k-points, further k-points of its own for the field's response): 30 s on 4 vCPUs (AMD EPYC).", "pydefect, finite-size charge corrections, 8 runs: 2 s each on 4 vCPUs, summing to 16 s.", "Our DFT code, DD-RSH-CAM single point of the perfect supercell for the step to the valence-band top (48 atoms, 1 k-point): 62 s on 16 vCPUs (Intel Xeon).", "Our DFT code, DD-RSH-CAM single point with band edges for the step to the valence-band top (6 atoms, 196 k-points): 57 s on 16 vCPUs (Intel Xeon).", "Its runs, timed or not, include those on the perfect crystal, and the semilocal search for the defect's structures."]}}